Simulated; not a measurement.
{"formula": "NbFeSb", "space_group": "F-43m", "property": "relaxed structure and ground state", "method": {"name": "rVV10", "program": "VASP 6.6.1", "in_general": "The crystal is relaxed with density functional theory in VASP, a plane-wave PAW code, using rVV10, a nonlocal van der Waals functional, with spin. DFT starts from a learned potential's guess (PET-MAD or PET-OMat) where that lies near the starting structure, and from the starting structure too where the guess goes far. A few collinear magnetic orders are tried wherever a moment survives, and the relaxation keeps the starting symmetry unless such an order lowers it. All this is at 0 K, for perfectly ordered crystals, without zero-point energy, spin–orbit coupling or a Hubbard U. VASP gives the energies, forces and stresses, and our own optimiser moves the atoms and the cell, with the stress corrected for the finite cutoff."}, "values": {"volume_Å3_per_atom": 18.04, "density_g_per_cm3": 8.3, "formation_energy_eV_per_atom": -0.255, "band_gap_eV": 0.54, "least_direct_gap_eV": 1.14, "magnetic_order": "none"}, "structure": {"cell": {"a": 6.005}, "sites": [["Nb", "4a", 0, 0, 0], ["Fe", "4c", 0.25, 0.25, 0.25], ["Sb", "4b", 0.5, 0.5, 0.5]], "relaxed_in": "rVV10", "starting_structure": "a calculated one from the Materials Project", "before_relaxation": {"space_group": "F-43m", "cell": {"a": 5.941}, "sites": [["Nb", "4a", 0, 0, 0], ["Fe", "4c", 0.25, 0.25, 0.25], ["Sb", "4b", 0.5, 0.5, 0.5]]}}, "notes_on_the_results": {"notes": ["Relaxed NbFeSb: space group F-43m, 3 atoms in the primitive cell, 18.04 Å³ per atom, 8.30 g/cm³", "Neighbours: Nb has 4 Fe at 2.60 Å and 6 Sb at 3.00 Å. Fe has 4 Sb at 2.60 Å and 4 Nb at 2.60 Å. Sb has 4 Fe at 2.60 Å and 6 Nb at 3.00 Å.", "Formation energy: −0.255 eV per atom, from bcc Nb (space group Im-3m), ferromagnetic bcc Fe (space group Im-3m) and rhombohedral Sb (space group R-3m).", "Magnetism: no moments survive from a start with parallel spins.", "Band gap (rVV10): 0.54 eV, indirect, from L to X. The least direct gap is 1.14 eV, at X."]}, "run_times": {"this_calculation": ["VASP, rVV10 single point, 3 runs (3 atoms): from 24 s (7×7×7 k-mesh) to 33 s (8×8×8 k-mesh) on 16 vCPUs, summing to 88 s.", "The learned potential PET-OMat, finite-difference Hessian to precondition DFT's relaxation (3 atoms): 9 s on 4 vCPUs (AMD EPYC).", "VASP, rVV10 relaxation (3 atoms, 6×6×6 k-mesh, 3 steps): 61 s on 16 vCPUs (AMD EPYC).", "VASP, rVV10 single point with band energies (3 atoms, 7×7×7 k-mesh, bands at 116 k-points): 53 s on 16 vCPUs (Intel Xeon).", "Together these used 54 vCPU-minutes."]}}